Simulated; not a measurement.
{"formula": "Li2CdGeS4", "space_group": "Pmn2_1", "property": "orbital make-up of the electronic states", "method": {"name": "r²SCAN, with Löwdin's projections of the states", "program": "our DFT code", "known_error": "In our tests on 61 crystals, our DFT code and VASP agreed within 0.05 eV on a centre and 1 point on a share nine times in ten, but another choice of orbitals often changes a share by 10 to 60% of itself, and typically moves a centre by 0.1 eV, or by 0.3 for an early metal's d and 0.7 for a metal's p."}, "notes": ["Our DFT code projects the states on free atoms' orbitals, made orthogonal by Löwdin's method, and our own script averages over energy, so counts and shares are approximate.", "A shell's centre is the mean energy of the middle 80% of its filled states, over all its element's atoms, and its marks are the means around their 10% and 90% points. Its count includes its share of the bonds, so a formally empty shell has one too.", "In our tests against measurement (in arXiv:1505.05245 and arXiv:2007.11150), r²SCAN put the d states of Zn and Cd 1.6 to 3.2 eV too high.", "Energies are from the valence-band top, and states are counted down to −17 eV. A shell may have gaps between its marks, so its centre is a mean and needn't be a level. Weight in a distant band can pull a mark far out, and the centre too.", "The shares of the highest filled and the lowest empty state are means over any states that are degenerate with them. Those within 0.3 eV can differ, since a flatter band nearby can outweigh that state.", "The remaining notes are on the crystal's structure and ground state.", "The gap in r²SCAN is typically 20 to 30% too narrow, by our tests."], "caution": "Some of these results are doubtful; see the notes after them.", "structure": {"cell": {"a": 7.775, "b": 6.856, "c": 6.403}, "sites": [["Li", "4b", 0.2462, 0.1703, 0], ["Cd", "2a", 0, 0.3513, 0.4987], ["Ge", "2a", 0, 0.6738, 1.001], ["S", "2a", 0, 0.365, 0.8981], ["S", "2a", 0, 0.6926, 0.3473], ["S", "4b", 0.2289, 0.8319, 0.8797]], "relaxed_in": "r²SCAN", "starting_structure": "a measured one from the Crystallography Open Database"}, "values": {"filled_shells": {"Cd 4d": {"electrons_per_atom": 10.0, "centre_eV": -7.29, "lower_mark_eV": -7.6, "upper_mark_eV": -6.8}, "Ge 4s": {"electrons_per_atom": 1.2, "centre_eV": -9.56, "lower_mark_eV": -13.3, "upper_mark_eV": -6.3}, "Ge 4p": {"electrons_per_atom": 2.2, "centre_eV": null, "lower_mark_eV": null, "upper_mark_eV": -2.5}, "S 3p": {"electrons_per_atom": 4.9, "centre_eV": -1.63, "lower_mark_eV": -4.3, "upper_mark_eV": -0.4}}, "shares_within_0.3_eV_of_the_valence_band_top_percent": {"S 3p": 96, "Cd 4d": 1, "the rest": 2}, "shares_within_0.3_eV_of_the_conduction_band_bottom_percent": {"S 3p": 26, "Ge 4s": 15, "Ge 4p": 2, "the rest": 57}, "shares_of_the_highest_filled_state_percent": {"S 3p": 97, "Cd 4d": 1, "the rest": 1}, "shares_of_the_lowest_empty_state_percent": {"S 3p": 20, "Ge 4s": 14, "Ge 4p": 2, "the rest": 64}}, "ground_state": {"method": "r²SCAN", "program": "our DFT code", "energy_above_hull_meV_per_atom": 0, "magnetic_order": "none"}, "notes_on_the_results": {"notes": ["Part of Ge 4p lies far down, among the s bands, which pull its lower mark down to −11.8 eV, and can pull its centre too, which comes out at −5.80 eV, so neither is given as a value.", "The rest of the states lies in shells that aren't named, such as most elements' outer s, or in no orbital, as between the atoms. At the conduction-band bottom it is so large that the named shells are a poor description. Most metals' empty p shells aren't projected on, so their neighbours' counts and shares take in part of that weight."]}, "run_times": {"this_property": ["Our DFT code, r²SCAN single point with density of states (16 atoms, 4×4×4 k-mesh, 504-point k-mesh for the density of states): 46 s on 16 vCPUs (AMD EPYC)."]}}